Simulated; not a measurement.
{"formula": "Sb5O7I", "space_group": "P2_1/c", "property": "relaxed structure and ground state", "method": {"name": "r²SCAN+D3", "program": "dft", "in_general": "The crystal is relaxed with density functional theory in a plane-wave PAW code, using r²SCAN+D3, with spin. That is r²SCAN, a meta-GGA functional, with the D3(BJ) correction for dispersion forces. DFT starts from a learned potential's guess (PET-MAD or PET-OMat) where that lies near the starting structure, and from the starting structure too where the guess goes far. A few collinear magnetic orders are tried wherever a moment survives, and the relaxation keeps the starting symmetry unless such an order lowers it. All this is at 0 K, for perfectly ordered crystals, without zero-point energy, spin–orbit coupling or a Hubbard U. D3 adds an attraction between pairs of atoms, whose strength goes by their elements and their numbers of neighbours. It is used with Becke–Johnson damping and without its three-body term. D4 has one, but its pair terms differ too, since they depend on charges and have other fitted numbers. In the binding between layers, chains or molecules, that difference outweighed the triples in about half of 38 crystals that we compared. For some elements the pairs' strength can change abruptly with the number of neighbours, which put steps of up to 75 meV per atom in the energies of their measured crystals as we scaled the cells. Such steps turned up with Cr, Mn, Fe, Co, Ni, Ge, Mo, Tc, Ru, Pd, In, Sn, W, Re, Tl and Pb, though seldom with some of them.", "caveats": ["Spin–orbit coupling, which is left out, may narrow this gap. In our tests on 207 iodides, pooled over methods from PBE and r²SCAN to hybrids and G₀W₀, it took 0.2 eV off the gap in the median, and up to 0.5."]}, "values": {"volume_Å3_per_atom": 19.15, "density_g_per_cm3": 5.65, "formation_energy_eV_per_atom": -1.327, "band_gap_eV": 3.02, "least_direct_gap_eV": 3.02, "magnetic_order": "none"}, "structure": {"cell": {"a": 6.79, "b": 12.697, "c": 13.505, "beta": 121.19}, "sites": [["Sb", "4e", 0.0439, 0.2362, 0.0966], ["Sb", "4e", 0.3268, 0.241, 0.4335], ["Sb", "4e", 0.3257, 0.5518, 0.0808], ["Sb", "4e", 0.3309, 0.5491, 0.5723], ["Sb", "4e", 0.3447, 0.7436, 0.2584], ["O", "4e", 0.0197, 0.6121, 0.5021], ["O", "4e", 0.1007, 0.6709, 0.0407], ["O", "4e", 0.3386, 0.2482, 0.5871], ["O", "4e", 0.3987, 0.6678, 0.4954], ["O", "4e", 0.4561, 0.6334, 0.7146], ["O", "4e", 0.4757, 0.6171, 0.0041], ["O", "4e", 0.4819, 0.1391, 0.2775], ["I", "4e", 0.0339, 0.0053, 0.7442]], "relaxed_in": "r²SCAN+D3", "starting_structure": "a measured one from the Crystallography Open Database", "before_relaxation": {"space_group": "P2_1/c", "cell": {"a": 6.772, "b": 12.726, "c": 13.392, "beta": 120.1}, "sites": [["Sb", "4e", 0.0404, 0.2379, 0.0939], ["Sb", "4e", 0.3243, 0.2419, 0.4316], ["Sb", "4e", 0.3278, 0.5523, 0.0819], ["Sb", "4e", 0.3326, 0.5504, 0.5758], ["Sb", "4e", 0.3494, 0.7447, 0.2619], ["O", "4e", 0.0258, 0.6164, 0.5074], ["O", "4e", 0.0916, 0.6661, 0.0389], ["O", "4e", 0.3351, 0.2486, 0.5853], ["O", "4e", 0.4076, 0.6659, 0.4989], ["O", "4e", 0.4617, 0.6346, 0.7175], ["O", "4e", 0.4736, 0.62, 0.0048], ["O", "4e", 0.4847, 0.141, 0.2787], ["I", "4e", 0.0305, 0.0048, 0.746]]}}, "measured": ["Measured at an unlisted temperature: a = 6.772 Å, b = 12.726 Å, c = 13.392 Å and β = 120.10° (Krämer, Acta Crystallographica B 31, 234, 1975; COD 2106366). The relaxed volume is 0.2% smaller. In the measured cell, the relaxed fractional coordinates put every atom within 0.09 Å of its measured place."], "notes_on_the_results": {"notes": ["Relaxed Sb₅O₇I: space group P2_1/c, 52 atoms in the primitive cell, 19.15 Å³ per atom, 5.65 g/cm³", "Neighbours: Sb1 and Sb5 have 4 O (3 at 1.96 to 2.08 and 1 at 2.68 to 2.73 Å) [SbO₃ trigonal pyramid; more O from 2.97 Å]. Sb2, Sb3 and Sb4 have 3 O at 1.95 to 2.04 Å [SbO₃ trigonal pyramid]. O1, O5, O6 and O7 have 2 Sb at 1.95 to 2.00 Å (115 to 134° apart). O2 and O4 have 3 Sb (2 at 1.97 to 2.01 and 1 at 2.68 to 2.73 Å, the nearest two 127 to 130° apart). O3 has 3 Sb (1 at 2.04 and 2 at 2.08 Å). I has 5 O at 3.60 to 3.82 Å. The shortest Sb–Sb distance is 3.36 Å.", "The strongest bonds, judged by their lengths, form layers and single I atoms, and the shortest contact between those is O–O at 2.86 Å. That joins two of one kind of part, and not parts of different kinds.", "Formation energy: −1.327 eV per atom, from rhombohedral Sb (space group R-3m), O₂ molecules and solid I₂ (space group Cmce).", "Magnetism: no moments survive from a start with parallel spins.", "Band gap (r²SCAN+D3): 3.02 eV, direct, at Γ. The conduction bands are as low at the zone-boundary point k = (0.5, 0, −1), to within 0.01 eV. Spin–orbit coupling, which is left out, may narrow this gap. In our tests on 207 iodides, pooled over methods from PBE and r²SCAN to hybrids and G₀W₀, it took 0.2 eV off the gap in the median, and up to 0.5. Here k is in the reciprocal axes of the conventional cell."]}, "run_times": {"this_calculation": ["The learned potential PET-MAD, first guess at the structure, which DFT may not use (52 atoms): 21 s on 4 vCPUs (AMD EPYC).", "r²SCAN+D3 single point (52 atoms, 12 k-points, spin-polarised): 24 s on 16 vCPUs (AMD EPYC).", "r²SCAN+D3 relaxation, 2 runs (52 atoms): 30 s (12 k-points, 9 steps) and 43 s (54 k-points, 2 steps) on 16 vCPUs (AMD EPYC).", "r²SCAN+D3 single point with band energies, 2 runs (52 atoms, 12 k-points): 22 s (bands at 26 k-points) and 48 s (bands at 52 k-points) on 16 vCPUs (AMD EPYC).", "s-dftd3, D3 dispersion energies at several volumes (52 atoms): 1 s on 4 vCPUs (AMD EPYC).", "Together these used 46 vCPU-minutes."]}}